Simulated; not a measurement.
{"material": "Ru(0001) on KCl(110) (rock salt structure)", "family": "metal films on oxides and halides", "design": {"metal": "Ru(0001)", "substrate": "KCl(110)"}, "interface": "Ru(0001) on KCl(110) (rock salt structure)", "metal_structure": "hcp", "model": "A clean film on a clean face, at 0 K. It is strained to a common cell with at least six of its atoms to a layer, and never to a smaller one or a multiple of that, even where the two lattices match, so it usually meets the face at many different sites. The work of adhesion is the work to part them, or twice the metal's surface energy if that is less. The contact angle follows from it by the Young–Dupré equation.", "method": "r²SCAN+rVV10 with PAW at 450 eV, in the DFT code. The learned potential PET-MAD searched for the face's reconstruction and the film's placing, and DFT relaxed the lowest that it found, with the ceramic's lower half held and the film's outer layers rigid. There is no dipole correction. Each material's crystal and surface energy, and an insulator's band edges, were calculated once beforehand, and aren't among this design's timed runs.", "check_against_measurements": {"summary": "The work of adhesion was compared with published wetting, mostly read at second hand (Harding 1970, Ogino 1973, Li 1992, Gladkikh 2015, and others). Nearly all is of liquid drops, whose works were divided by 0.78, the median ratio of the liquids' measured tensions to the calculated surface energies. On 46 pairs, changes were 0.73 J/m² off, against 0.84 for predicting none, but changes of substrate alone were no better than predicting none, and Fe, Co and Ni on silica came out about 1 J/m² too low. So the least change is supported only for a change of metal. A single contact angle, fitted to all pairs, does better, at 0.60. Pairs that reacted in the laboratory were left out, though some are allowed here, such as Ti on MgO. The angle was not scored, and the height and the barrier are unchecked. Three pairs that were found later, on Y₂O₃ and BaTiO₃, were missed by 0.4 to 0.6 J/m², and leave those figures nearly as they are. Only 16 of the listed crystals were compared, so the rest are unchecked, as are films of Sb, Bi and compounds.", "properties": {"work of adhesion": {"bar": "missed, with an error in a change of 0.73 J/m² where at most 0.45 was allowed, and 73% of signs right where 80% were needed", "least_change_taken_as_resolved": "0.8 J/m²"}}, "failed": {"a work of adhesion's change between two substrates": "an error in a change of 0.68 J/m², against a bar of 0.45 and 0.60 for predicting no change"}}, "known_limit": "The work to part is the strained film's, while the metal's surface energy is the unstrained one. The contact angle, the cap on the work of adhesion and any interface energy therefore mix the two, and may be biased where the strain changes the film's area by over 5%, as it does in this cell. The size of that bias wasn't calculated.", "work_of_adhesion_J_per_m2": 0.54, "work_to_part_J_per_m2": 0.54, "work_to_part_before_sides_relax_J_per_m2": 0.62, "work_to_part_by_PET_MAD_J_per_m2": 0.28, "given_back_as_sides_relax_J_per_m2": {"film": 0.04, "ceramic": 0.04}, "contact_angle_degrees": 147, "metal_surface_energy_J_per_m2": 3.24, "ceramic_surface_energy_mean_of_both_faces_J_per_m2": 0.36, "first_layer_above_highest_ceramic_atom_angstrom": 2.7, "first_layer_to_nearest_ceramic_atom": {"Ru–K": {"least_angstrom": 3.16, "mean_angstrom": 3.87, "film_atoms": 14, "film_atoms_near_the_least": 4, "near_means_within_angstrom": 0.35}, "Ru–Cl": {"least_angstrom": 2.64, "mean_angstrom": 3.58, "film_atoms": 14, "film_atoms_near_the_least": 3, "near_means_within_angstrom": 0.35}}, "in_the_top_angstrom_of_a_cell_of_the_bare_face": "1 Cl and 1 K", "area_angstrom2": 82.5, "film_principal_strains": [-0.0087, -0.0557], "angle_as_laid_between_film_shortest_in_plane_bond_and_face_shortest_repeat_degrees": 31.2, "k_mesh": [6, 2, 1], "electron_barrier_with_HSE06_edges_eV": 2.56, "ceramic_HSE06_gap_on_its_mesh_eV": 6.6, "barrier_range_over_the_middle_atoms_eV": 0.74, "barrier_definition": "The bulk's HSE06 conduction edge, lined up on the electrostatic potential at the slab's middle atoms, less the slab's r²SCAN+rVV10 Fermi level. The range is the span of those atoms' line-ups. That span is between single sites of a thin, relaxed slab, and isn't the mean's error. In 173 test designs the innermost atoms alone moved the mean by at most about 0.25 eV.", "bulk_HSE06_and_r2SCAN_edges_seconds_on_16_CPUs": 6, "structure_relaxed_by_PET_MAD": {"cell_angstrom": [[4.409, 0.0, 0.0], [0.0, 18.705, 0.0], [0.0, 0.0, 26.99]], "elements": ["K", "K", "K", "Cl", "Cl", "Cl", "K", "K", "K", "Cl", "Cl", "Cl", "K", "K", "K", "Cl", "Cl", "Cl", "K", "K", "K", "Cl", "Cl", "Cl", "Ru", "Ru", "Ru", "Ru", "Ru", "Ru", "Ru", "Ru", "Ru", "Ru", "Ru", "Ru", "Ru", "Ru", "Ru", "Ru", "Ru", "Ru", "Ru", "Ru", "Ru", "Ru", "Ru", "Ru", "Ru", "Ru", "Ru", "Ru", "Ru", "Ru", "Ru", "Ru", "Ru", "Ru", "Ru", "Ru", "Ru", "Ru", "Ru", "Ru", "Ru", "Ru", "Ru", "Ru", "Ru", "Ru", "Ru", "Ru", "Ru", "Ru", "Ru", "Ru", "Ru", "Ru", "Ru", "Ru"], "positions_angstrom": [[2.203, 3.114, 5.544], [2.203, 9.35, 5.544], [2.203, 15.585, 5.544], [2.207, 18.702, 5.5], [2.207, 6.231, 5.5], [2.207, 12.466, 5.5], [0.0, 0.0, 7.645], [0.0, 6.235, 7.645], [0.0, 12.47, 7.645], [0.0, 3.118, 7.645], [0.0, 9.353, 7.645], [0.0, 15.588, 7.645], [2.2, 3.167, 9.977], [2.207, 9.363, 9.936], [2.201, 15.554, 9.97], [2.195, 0.005, 9.915], [2.198, 6.272, 9.863], [2.198, 12.452, 9.861], [-0.012, -0.013, 12.021], [-0.008, 6.355, 11.984], [-0.007, 12.39, 11.982], [4.397, 3.336, 12.283], [4.415, 9.376, 12.251], [4.4, 15.412, 12.276], [4.38, 1.356, 15.094], [6.583, 0.044, 15.063], [4.375, 4.04, 14.985], [6.579, 2.677, 15.084], [4.377, 6.713, 15.085], [6.584, 5.403, 15.063], [4.372, 9.398, 14.957], [6.583, 8.024, 15.07], [4.377, 12.08, 15.085], [6.583, 10.768, 15.069], [4.375, 14.755, 14.982], [6.584, 13.39, 15.062], [4.38, 17.436, 15.097], [6.58, 16.116, 15.085], [5.085, 2.729, 17.17], [7.286, 1.386, 17.194], [5.078, 5.373, 17.156], [7.298, 4.053, 17.156], [5.08, 8.078, 17.16], [7.281, 6.726, 17.182], [5.08, 10.719, 17.16], [7.298, 9.398, 17.148], [5.078, 13.424, 17.156], [7.281, 12.071, 17.182], [5.084, 16.067, 17.17], [7.298, 14.744, 17.156], [5.079, 0.046, 17.185], [7.285, 17.411, 17.195], [4.37, 1.382, 19.362], [6.574, 0.046, 19.362], [4.37, 4.054, 19.362], [6.574, 2.718, 19.362], [4.37, 6.727, 19.362], [6.574, 5.391, 19.362], [4.37, 9.399, 19.362], [6.574, 8.063, 19.362], [4.37, 12.071, 19.362], [6.574, 10.735, 19.362], [4.37, 14.743, 19.362], [6.574, 13.407, 19.362], [4.37, 17.416, 19.362], [6.574, 16.08, 19.362], [5.104, 2.718, 21.49], [7.309, 1.382, 21.49], [5.104, 5.391, 21.49], [7.309, 4.054, 21.49], [5.104, 8.063, 21.49], [7.309, 6.727, 21.49], [5.104, 10.735, 21.49], [7.309, 9.399, 21.49], [5.104, 13.407, 21.49], [7.309, 12.071, 21.49], [5.104, 16.08, 21.49], [7.309, 14.743, 21.49], [5.104, 0.046, 21.49], [7.309, 17.416, 21.49]]}, "structure_relaxed_by_DFT": {"cell_angstrom": [[4.409, 0.0, 0.0], [0.0, 18.705, 0.0], [0.0, 0.0, 26.99]], "elements": ["K", "K", "K", "Cl", "Cl", "Cl", "K", "K", "K", "Cl", "Cl", "Cl", "K", "K", "K", "Cl", "Cl", "Cl", "K", "K", "K", "Cl", "Cl", "Cl", "Ru", "Ru", "Ru", "Ru", "Ru", "Ru", "Ru", "Ru", "Ru", "Ru", "Ru", "Ru", "Ru", "Ru", "Ru", "Ru", "Ru", "Ru", "Ru", "Ru", "Ru", "Ru", "Ru", "Ru", "Ru", "Ru", "Ru", "Ru", "Ru", "Ru", "Ru", "Ru", "Ru", "Ru", "Ru", "Ru", "Ru", "Ru", "Ru", "Ru", "Ru", "Ru", "Ru", "Ru", "Ru", "Ru", "Ru", "Ru", "Ru", "Ru", "Ru", "Ru", "Ru", "Ru", "Ru", "Ru"], "positions_angstrom": [[2.203, 3.114, 5.544], [2.203, 9.35, 5.544], [2.203, 15.585, 5.544], [2.207, 18.702, 5.5], [2.207, 6.231, 5.5], [2.207, 12.466, 5.5], [0.0, 0.0, 7.645], [0.0, 6.235, 7.645], [0.0, 12.47, 7.645], [0.0, 3.118, 7.645], [0.0, 9.353, 7.645], [0.0, 15.588, 7.645], [2.195, 3.158, 10.004], [2.202, 9.363, 9.97], [2.193, 15.568, 10.01], [2.202, 0.01, 9.885], [2.202, 6.264, 9.858], [2.201, 12.463, 9.86], [-0.002, 0.046, 11.961], [-0.002, 6.326, 11.945], [-0.004, 12.413, 11.947], [4.387, 3.302, 12.326], [4.4, 9.373, 12.304], [4.383, 15.439, 12.349], [4.376, 1.36, 15.077], [6.58, 0.043, 15.058], [4.372, 4.042, 14.967], [6.577, 2.695, 15.074], [4.374, 6.714, 15.087], [6.581, 5.404, 15.059], [4.368, 9.396, 14.945], [6.578, 8.035, 15.062], [4.374, 12.077, 15.088], [6.578, 10.757, 15.062], [4.372, 14.75, 14.96], [6.581, 13.387, 15.059], [4.376, 17.432, 15.078], [6.577, 16.099, 15.073], [5.086, 2.72, 17.154], [7.282, 1.385, 17.168], [5.078, 5.381, 17.135], [7.287, 4.052, 17.157], [5.08, 8.064, 17.143], [7.277, 6.725, 17.154], [5.08, 10.727, 17.143], [7.285, 9.396, 17.156], [5.078, 13.411, 17.135], [7.276, 12.067, 17.154], [5.086, 16.071, 17.152], [7.287, 14.74, 17.156], [5.077, 0.043, 17.142], [7.282, 17.407, 17.167], [4.372, 1.379, 19.316], [6.577, 0.043, 19.316], [4.372, 4.052, 19.316], [6.577, 2.715, 19.316], [4.372, 6.724, 19.316], [6.577, 5.388, 19.316], [4.372, 9.396, 19.316], [6.577, 8.06, 19.316], [4.372, 12.068, 19.316], [6.577, 10.732, 19.316], [4.372, 14.74, 19.316], [6.577, 13.404, 19.316], [4.372, 17.413, 19.316], [6.577, 16.076, 19.316], [5.107, 2.715, 21.444], [7.312, 1.379, 21.444], [5.107, 5.388, 21.444], [7.312, 4.052, 21.444], [5.107, 8.06, 21.444], [7.312, 6.724, 21.444], [5.107, 10.732, 21.444], [7.312, 9.396, 21.444], [5.107, 13.404, 21.444], [7.312, 12.068, 21.444], [5.107, 16.076, 21.444], [7.312, 14.74, 21.444], [5.107, 0.043, 21.444], [7.312, 17.413, 21.444]]}, "notes_on_the_results": {"warnings": ["The ceramic's top, from which the height is taken, is at its highest Cl, and 0.26 Å above the bare face's. Of the atoms in its outer 1 Å, 3 of 3 Cl have risen by 0.22 to 0.26 Å. The rest have kept their heights within 0.1 Å."]}, "run_times": ["search of a film's placings with PET-MAD (80 atoms): 52 s on 16 vCPUs (AMD EPYC).", "r²SCAN+rVV10 relaxation of a slab, 5 runs (24 to 80 atoms): 21 to 200 s each on 16 vCPUs (AMD EPYC).", "r²SCAN+rVV10 levels of a slab (80 atoms): 103 s on 16 vCPUs (Intel Xeon)."]}